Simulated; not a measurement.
{"material": "amorphous Ge₄₉S₃₇Se₁₄", "nominal_atomic_percent": {"Ge": 49.0, "S": 37.0, "Se": 14.0}, "how_its_cells_were_made": "A learned potential (a NEP) cooled 6 melts of about 100 atoms (starting temperature 1200 K) at 0.7 K/ps, under 0.3 GPa, and another, PET-MAD, annealed them. VASP, in r²SCAN+rVV10 without spin, then relaxed each glass's atoms and volume at 0 K. The melts were cooled under a load, which was chosen to bring six trial glasses near their measured densities. So fast a quench leaves more disorder than a real glass has, and the composition may really crystallise or unmix.", "cell": "Number 5 of 6. One cell's values scatter about the glass's.", "atoms_in_the_cell": {"Ge": 49, "S": 37, "Se": 14}, "structure": {"method": "A learned potential's quench, last relaxed in r²SCAN+rVV10 by our DFT code.", "cubic_cell_side_angstrom": 13.515, "positions_angstrom": {"Ge": [[1.36, 12.83, 12.92], [8.41, 8.96, 1.44], [10.22, 10.64, 1.77], [7.91, 5.84, 7.99], [8.3, 5.6, 2.11], [6.74, 11.65, 13.02], [8.53, 12.92, 10.58], [11.64, 0.46, 1.48], [0.56, 5.68, 10.03], [0.72, 4.09, 1.31], [9.38, 8.5, 5.64], [4.96, 7.3, 9.89], [2.19, 0.76, 9.84], [4.92, 2.38, 3.1], [1.85, 1.38, 3.89], [10.08, 6.16, 9.95], [1.76, 3.76, 11.22], [2.9, 12.93, 5.14], [2.04, 7.21, 1.11], [4.16, 4.29, 6.34], [10.79, 2.53, 6.52], [11.87, 9.06, 12.09], [10.15, 9.6, 8.68], [13.48, 2.9, 3.35], [11.47, 12.34, 4.51], [5.46, 3.39, 9.58], [1.65, 9.32, 4.69], [4.84, 11.63, 9.87], [7.8, 4.61, 5.73], [5.23, 6.67, 12.42], [0.08, 10.51, 2.23], [0.34, 10.44, 9.03], [5.49, 7.87, 3.38], [6.71, 8.86, 8.89], [8.57, 1.98, 11.13], [12.79, 0.14, 7.81], [6.35, 9.05, 13.4], [10.62, 3.93, 8.8], [7.41, 3.58, 12.79], [3.27, 12.78, 1.15], [3.42, 7.37, 6.53], [3.95, 4.42, 12.37], [11.34, 4.18, 12.7], [1.57, 10.85, 11.27], [5.42, 11.51, 3.36], [13.26, 6.73, 3.85], [0.34, 7.9, 8.6], [7.3, 1.26, 7.54], [1.06, 3.72, 6.9]], "S": [[5.18, 2.3, 7.48], [2.98, 11.62, 3.1], [12.23, 5.97, 11.33], [0.96, 7.54, 6.39], [13.13, 4.54, 4.82], [10.61, 0.46, 7.66], [11.42, 2.18, 3.07], [9.17, 5.55, 4.2], [6.11, 13.02, 11.15], [6.24, 6.27, 1.73], [8.46, 2.39, 5.78], [13.46, 11.63, 7.1], [3.16, 8.09, 8.77], [8.54, 3.54, 1.25], [9.53, 10.6, 6.84], [0.46, 1.49, 6.48], [5.34, 2.8, 13.15], [2.88, 1.44, 1.77], [4.85, 9.37, 1.59], [7.27, 7.87, 6.89], [2.91, 0.75, 11.91], [8.54, 9.21, 10.19], [6.06, 10.87, 8.17], [9.71, 7.12, 1.22], [12.93, 4.43, 8.43], [5.82, 4.69, 4.75], [13.3, 12.78, 2.92], [2.56, 2.86, 9.18], [8.87, 12.37, 12.84], [3.68, 9.57, 5.66], [7.86, 3.0, 9.18], [0.68, 8.89, 12.01], [2.11, 7.15, 3.51], [10.79, 2.64, 10.85], [5.59, 5.53, 8.42], [2.86, 4.83, 1.01], [3.08, 3.3, 4.32]], "Se": [[5.18, 0.34, 4.72], [11.21, 7.51, 8.07], [13.39, 2.74, 13.04], [13.37, 0.47, 10.09], [13.11, 6.21, 1.27], [3.94, 10.13, 11.44], [9.62, 12.78, 2.7], [7.71, 9.26, 3.75], [7.39, 5.71, 11.75], [11.64, 10.85, 10.11], [12.01, 11.05, 0.21], [11.54, 9.86, 3.69], [5.75, 13.06, 1.27], [3.26, 12.68, 8.46]]}}, "density": {"method": "The volume that VASP's r²SCAN+rVV10 gave after the learned potential's quench.", "known_error": "It was about 4% under the measured density in 32 chalcogenide glasses and films.", "g_per_cm3": 3.94}, "thermal_conductivity": {"method": "Calculated by the harmonic theory of Allen and Feldman, in r²SCAN+rVV10 without spin, by our plane-wave PAW DFT code. That relaxed the cell's atoms again at its volume, to 0.003 eV/Å, and found its force constants by perturbation theory, at 300 eV and Γ. They were interpolated to 4×4×4 wavevectors, with the long-ranged forces of the Born charges. A mode's diffusivity sums its couplings to the others by the heat flux, and we gave that sum's delta function a Gaussian's standard deviation of 0.51 meV, which is four spacings of the lower half of the modes. The modes have Bose–Einstein statistics, and the structure is frozen at every temperature. Anharmonicity, the long free paths of sound waves, any electrons' heat and a film's interfaces are left out.", "known_error": "It usually reads low, and it failed its check on changes. For about 35 chalcogenide glasses and films at room temperature, it gave a median of about 0.75 of the measured value, and 0.6 to 1.15 for eight in ten. Most bulk selenides read about 0.7, as did Ge₂Sb₂Te₅, the best-measured film, while one laboratory's films and two Te-rich glasses mostly read high. It followed the changes among bulk Ge–Ga–Se glasses, but among like tellurides it did worse than assuming none. Other temperatures are unchecked, and many such glasses soften or crystallise below 600 K.", "cautions": ["Some of these results are doubtful; see the notes after them."], "at_300_k_w_per_m_k": 0.224, "along_x_y_and_z_at_300_k_w_per_m_k": [0.227, 0.219, 0.225], "by_temperature_w_per_m_k": {"100 K": 0.186, "150 K": 0.206, "200 K": 0.216, "250 K": 0.221, "300 K": 0.224, "400 K": 0.227, "500 K": 0.228, "600 K": 0.229}, "notes_on_the_results": {"cautions": ["In this cell, some interpolated modes away from Γ are imaginary, and are left out."]}}, "dielectric_response": {"method": "Perturbation theory in r²SCAN+rVV10 by our DFT code, on one shifted k-point, with the ions' part from the harmonic modes at Γ. One soft mode can dominate that part in a cell.", "known_error": "These weren't checked against measurements, and defect levels in a quenched cell's gap can inflate them. In 99 chalcogenide cells the electronic constant was a median 6% above that of a method in VASP, and the static one 9%.", "electronic_dielectric_constant": 9.92, "static_dielectric_constant": 25.4, "mean_born_charges_e": {"Ge": 2.2, "S": -2.19, "Se": -1.9}}, "run_times": ["r²SCAN+rVV10 relaxation, perturbation theory with a field and Allen–Feldman sums in our DFT code (100 atoms): 672 s on 16 vCPUs (AMD EPYC)."]}